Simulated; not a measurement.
{"formula": "Mg3HgTe4", "space_group": "P-43m", "property": "spin–orbit splittings at the band edges", "method": {"name": "r²SCAN with spin–orbit coupling", "program": "dft", "known_error": "In our tests on 11 semiconductors with no atom heavier than tellurium, r²SCAN's split-off energies were typically 5% under the measured ones (in Carrier and Wei, arXiv:cond-mat/0403409), while its gaps are usually too narrow, and its spin splittings have had only one test against measurement (Sakano et al., arXiv:1205.3005)."}, "notes": ["The bands, and so the gap, were made self-consistent with spin–orbit coupling, with no atom moved.", "The remaining notes are on the crystal's structure and ground state.", "The gap in r²SCAN+rVV10 is typically 20 to 30% too narrow, by our tests.", "With spin–orbit coupling a gap in r²SCAN+rVV10 is usually too narrow, so it needn't be nearer the real one than the gap without."], "structure": {"cell": {"a": 6.46}, "sites": [["Mg", "3c", 0, 0.5, 0.5], ["Hg", "1a", 0, 0, 0], ["Te", "4e", 0.2538, 0.2538, 0.2538]], "relaxed_in": "r²SCAN+rVV10", "starting_structure": "a calculated one, made by putting other elements into a structure from the Materials Project or the Crystallography Open Database and relaxing it with the learned potential PET-OMat"}, "values": {"r²SCAN_gap_without_the_coupling_eV": 1.59, "r²SCAN_gap_with_the_coupling_eV": 1.35, "valence_top_at": "Γ", "conduction_bottom_at": "Γ", "valence_split_off_energy_eV": 0.8, "valence_spin_splitting_meV": 0, "conduction_spin_splitting_meV": 0, "conduction_spin_splitting_coefficient_α_eV_Å": "under 0.05"}, "ground_state": {"method": "r²SCAN+rVV10", "program": "dft", "energy_above_hull_meV_per_atom": 10, "magnetic_order": "none"}, "notes_on_the_results": {"notes": ["Without the coupling, the valence edge at Γ is a threefold level. With it, the edge there is fourfold, counting spins, and a twofold level lies 797 meV lower, which is the split-off energy.", "Without the coupling, the conduction edge isn't a threefold level that lies clear of the other bands, so it gets no split-off energy.", "Spins at the valence edge: the band's two branches lie within 1 meV of each other. At Γ the level is fourfold, or nearly, so no one Rashba coefficient describes it.", "Spins at the conduction edge: the band's two branches lie within 1 meV of each other. Near Γ they have no splitting that is linear in k, or one with a coefficient under 0.05 eV Å."]}, "run_times": {"this_property": ["r²SCAN single point, 2 runs (8 atoms): 4 s (32 k-points) and 9 s (128 k-points) on 4 vCPUs (Intel Xeon).", "r²SCAN single point with band energies, 2 runs (8 atoms, 32 k-points): 4 s (bands at 4 k-points) and 9 s (bands at 19 k-points) on 4 vCPUs (AMD EPYC).", "r²SCAN+SOC single point with band energies (8 atoms, 32 k-points, with a search for the band edges): 41 s on 16 vCPUs (AMD EPYC).", "Together these used 13 vCPU-minutes."]}}